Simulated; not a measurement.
{"formula": "Pd2HfIn", "space_group": "Fm-3m", "property": "relaxed structure and ground state", "method": {"name": "BLYP", "program": "dft", "in_general": "The crystal is relaxed with density functional theory in a plane-wave PAW code, using BLYP, a GGA functional, with spin. DFT starts from a learned potential's guess (PET-MAD or PET-OMat) where that lies near the starting structure, and from the starting structure too where the guess goes far. A few collinear magnetic orders are tried wherever a moment survives, and the relaxation keeps the starting symmetry unless such an order lowers it. All this is at 0 K, for perfectly ordered crystals, without zero-point energy, spin–orbit coupling, a Hubbard U or long-range dispersion forces."}, "values": {"volume_Å3_per_atom": 18.86, "density_g_per_cm3": 11.14, "formation_energy_eV_per_atom": -0.606, "band_gap_eV": 0.0, "magnetic_order": "none"}, "structure": {"cell": {"a": 6.707}, "sites": [["Pd", "8c", 0.25, 0.25, 0.25], ["Hf", "4a", 0, 0, 0], ["In", "4b", 0.5, 0.5, 0.5]], "relaxed_in": "BLYP", "starting_structure": "a calculated one from the Materials Cloud three-dimensional crystals database, as copied in the data set Massive Atomic Diversity", "before_relaxation": {"space_group": "Fm-3m", "cell": {"a": 6.502}, "sites": [["Pd", "8c", 0.25, 0.25, 0.25], ["Hf", "4a", 0, 0, 0], ["In", "4b", 0.5, 0.5, 0.5]]}}, "notes_on_the_results": {"notes": ["Relaxed Pd₂HfIn: space group Fm-3m, 4 atoms in the primitive cell, 18.86 Å³ per atom, 11.14 g/cm³", "Neighbours: Pd has 4 Hf at 2.90 Å, 4 In at 2.90 Å and 6 Pd at 3.35 Å. Hf has 8 Pd at 2.90 Å and 6 In at 3.35 Å. In has 8 Pd at 2.90 Å and 6 Hf at 3.35 Å.", "Formation energy: −0.606 eV per atom, from fcc Pd (space group Fm-3m, ferromagnetic in BLYP, unlike the real metal), hcp Hf (space group P6_3/mmc) and tetragonal In (space group I4/mmm).", "Magnetism: no moments. No lower state came from starting with parallel or opposed spins.", "Band gap (BLYP): none, so it is a metal. The density of states at the Fermi level, averaged over about 0.1 eV, is 0.65 per eV per atom."]}, "run_times": {"this_calculation": ["BLYP single point, 8 runs: from 3 s (4 atoms, 432 k-points, light settings) to 8 s (8 atoms, 256 k-points, spin-polarised, light settings) on 4 vCPUs (AMD EPYC), summing to 37 s.", "BLYP relaxation, 2 runs (4 atoms): 6 s (8×8×8 k-mesh, 5 steps) and 8 s (14×14×14 k-mesh, 3 steps) on 4 vCPUs (AMD EPYC).", "BLYP single point with band energies (4 atoms, 9×9×9 k-mesh, bands at 108 k-points): 5 s on 4 vCPUs (AMD EPYC).", "Together these used 3.7 vCPU-minutes."]}}